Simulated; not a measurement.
{"formula": "BaYCuO3", "space_group": "Cmcm", "property": "band gap", "method": {"name": "HSE06, without phonons or spin–orbit coupling, but for the values that name the coupling", "program": "dft", "known_error": "In our tests on crystals other than halides to which it gave 4 to 6 eV, HSE06 missed 14 measured band gaps by 0.4 eV on average, nearly always too narrow, and 28 edges of absorption by as much, either way."}, "notes": ["HSE06's band edges were sought on its k-mesh, at points where the ground state's bands lie at or near their edges, and where its own levels pointed to a narrower gap. So a place that symmetry doesn't fix is usually taken from those bands, and is only rough.", "Coordinates of k are in the reciprocal axes of the conventional cell.", "The remaining notes are on the crystal's structure and ground state.", "r²SCAN binds monovalent Cu in oxides too weakly against divalent Cu and the metal, by about 0.1 eV for each Cu atom in our test against measurement. So it makes Cu₂O unstable against CuO and Cu, though the real one is stable."], "structure": {"cell": {"a": 3.701, "b": 13.165, "c": 8.389}, "sites": [["Ba", "4c", 0, 0.3061, 0.25], ["Y", "4a", 0, 0, 0], ["Cu", "4c", 0, 0.606, 0.25], ["O", "4c", 0, 0.9373, 0.25], ["O", "8f", 0, 0.3902, 0.5354]], "relaxed_in": "r²SCAN", "starting_structure": "a calculated one from the Alexandria database"}, "values": {"band_gap_eV": 4.28, "gap_type": "indirect", "valence_top_at": "near k = (0.4, 0, 0.33)", "conduction_bottom_at": "zone-boundary point k = (0.5, 0.5, 0)", "least_direct_gap_eV": 4.4, "least_direct_gap_at": "near k = (0.4, 0, 0.18)", "band_gap_with_spin_orbit_eV": 4.27}, "ground_state": {"method": "r²SCAN", "program": "dft", "energy_above_hull_meV_per_atom": 83, "band_gap_eV": 3.19, "magnetic_order": "none"}, "notes_on_the_results": {"notes": ["The gap with spin–orbit coupling is HSE06's, less the 0.01 eV that the coupling takes from the gap in r²SCAN on this structure."]}, "run_times": {"this_property": ["HSE06 single point with band energies (12 atoms, 45 k-points, bands at 7 k-points): 18 s on 16 vCPUs (AMD EPYC).", "r²SCAN+SOC single point with band energies (12 atoms, 48 k-points, with a search for the band edges over many further k-points): 13 s on 16 vCPUs (AMD EPYC).", "Together these used 8.3 vCPU-minutes.", "Of these, the runs added for a study of the band edges with spin–orbit coupling (methods run: r²SCAN+SOC) used 3.5 vCPU-minutes.", "A calculation may also rest on runs that weren't added for it."]}}